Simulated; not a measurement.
{"formula": "CoPdP", "space_group": "P4/nmm", "property": "Seebeck coefficient against doping and temperature", "of": {"carriers": "electrons"}, "method": {"name": "Boltzmann equation at a constant relaxation time, on HSE06's bands with spin–orbit coupling, as our own script fitted them to its levels and r²SCAN's", "program": "The DFT code and BoltzTraP2 26.3.1", "known_error": "In our tests on five undoped semimetals at 300 K, it had the wrong sign in two, and missed the measured coefficients by 8 to 79 μV/K, while it gave another, Fe₂VAl, a false gap of about 1 eV. In later tests with the DFT code on ScAs and WSi₂, whose bands overlap by over 1 eV, it had the right signs, and missed their small coefficients by up to 7 μV/K. Our only test on a doped crystal whose bands overlap by over 0.1 eV in r²SCAN was Cu₃SbSe₄, which is really a semiconductor, and there it missed measured coefficients by up to 370 μV/K."}, "notes": ["Each mass is that of one parabolic band with as many electrons and the same conductivity or Seebeck coefficient. Those are of the electrons alone, and count the undoped crystal's own among them.", "The values without an axis are for grains of all orientations side by side.", "While one sign of carrier conducts, the coefficient depends on how the relaxation time changes with energy, and not on its length. The second set of values has scattering in proportion to the density of states, which in doped crystals missed measurements by more, nearly always falling short, and sometimes had the wrong sign. Among undoped semimetals it had the measured sign in CoSi, NbP, NbAs, TaAs and ScAs, but on r²SCAN's bands not in Fe₂VAl.", "Doping only moves the Fermi level in the static crystal's bands, which is crude at 10²¹ per cm³. Phonon drag and polarons are left out, and whether the crystal can be so doped or so heated isn't calculated."], "caution": "Some of these results are doubtful; see the notes after them.", "values": {"net_doping_per_cm3": [1e+18, 1e+19, 1e+20, 1e+21], "seebeck_coefficient_microvolt_per_K": {"300 K": [-10, -10, -10, -10], "600 K": [-17, -17, -18, -23], "900 K": [-18, -18, -19, -31]}, "seebeck_coefficient_with_scattering_by_density_of_states_microvolt_per_K": {"300 K": [29, 29, 29, 26], "600 K": [46, 46, 47, 49], "900 K": [50, 50, 52, 56]}, "seebeck_coefficient_by_axis_microvolt_per_K": {"a": {"300 K": [-21, -22, -22, -23], "600 K": [-37, -37, -38, -43], "900 K": [-42, -42, -44, -55]}, "c": {"300 K": [9, 9, 11, 24], "600 K": [19, 19, 20, 30], "900 K": [28, 28, 28, 30]}}, "conductivity_over_relaxation_time_1e18_per_ohm_m_s": {"300 K": [140, 140, 140, 160], "600 K": [140, 140, 140, 160], "900 K": [140, 140, 150, 160]}, "conductivity_over_relaxation_time_by_axis_1e18_per_ohm_m_s": {"a": {"300 K": [140, 140, 140, 170], "600 K": [140, 140, 140, 170], "900 K": [140, 140, 140, 170]}, "c": {"300 K": [150, 150, 150, 130], "600 K": [150, 150, 150, 130], "900 K": [150, 150, 150, 140]}}, "undoped_seebeck_coefficient_microvolt_per_K": {"300 K": -10, "600 K": -17, "900 K": -18}, "undoped_seebeck_coefficient_with_scattering_by_density_of_states_microvolt_per_K": {"300 K": 29, "600 K": 46, "900 K": 50}, "undoped_seebeck_coefficient_by_axis_microvolt_per_K": {"a": {"300 K": -21, "600 K": -37, "900 K": -42}, "c": {"300 K": 9, "600 K": 19, "900 K": 28}}, "undoped_conductivity_over_relaxation_time_1e18_per_ohm_m_s": {"300 K": 140, "600 K": 140, "900 K": 140}, "undoped_conductivity_over_relaxation_time_by_axis_1e18_per_ohm_m_s": {"a": {"300 K": 140, "600 K": 140, "900 K": 140}, "c": {"300 K": 150, "600 K": 150, "900 K": 150}}, "undoped_carriers_of_each_sign_per_cm3": {"300 K": 7e+20, "600 K": 7.7e+20, "900 K": 8.8e+20}, "fermi_level_above_the_conduction_band_bottom_eV": {"300 K": [0.21, 0.22, 0.22, 0.29], "600 K": [0.2, 0.2, 0.21, 0.28], "900 K": [0.17, 0.18, 0.18, 0.25]}, "conductivity_mass_in_electron_masses": {"300 K": [0.28, 0.28, 0.29, 0.39], "600 K": [0.32, 0.32, 0.33, 0.42], "900 K": [0.39, 0.39, 0.4, 0.47]}, "seebeck_mass_in_electron_masses": {"300 K": [1.2, 1.2, 1.3, 1.4], "600 K": [1.4, 1.4, 1.4, 1.6], "900 K": [1.5, 1.5, 1.6, 1.8]}, "highest_power_factor_over_relaxation_time_1e10_W_per_m_K2_s": {"300 K": 1.7, "600 K": 8.2, "900 K": 15}, "doping_at_that_power_factor_per_cm3": {"300 K": 1e+21, "600 K": 1e+21, "900 K": 1e+21}, "seebeck_coefficient_at_that_power_factor_microvolt_per_K": {"300 K": -10, "600 K": -23, "900 K": -31}, "overlap_of_these_bands_eV": 0.59}, "structure": {"origin_choice": 2, "cell": {"a": 3.584, "c": 5.801}, "sites": [["Co", "2a", 0.75, 0.25, 0], ["Pd", "2c", 0.25, 0.25, 0.3808], ["P", "2c", 0.25, 0.25, 0.7806]], "relaxed_in": "r²SCAN", "starting_structure": "a calculated one from the Materials Project"}, "ground_state": {"method": "r²SCAN", "program": "dft", "energy_above_hull_meV_per_atom": 0, "magnetic_order": "none"}, "notes_on_the_results": {"notes": ["The bands are r²SCAN's, corrected by a fit to HSE06's own levels at 80 k-points. Near the edges the fit misses a point that is left out of it by about 18 meV, on average.", "The bands have an overlap of 0.59 eV, against an overlap of 0.60 eV in r²SCAN with spin–orbit coupling. A narrow gap or an overlap can change much with the method, and these results with it. HSE06 was made self-consistent on a thin k-mesh, which can widen a narrow gap by about 0.05 eV.", "Within 0.3 eV of their bottom, the conduction bands have minima at a point near k = (0.32, 0.32, 0.24) (8 valleys). Here k is in the reciprocal axes of the conventional cell. Near the valence band's top the fit misses one of HSE06's own levels by 51 meV. Valleys with a barrier of under 15 meV between them count as one.", "BoltzTraP2 interpolated the bands from 821 k-points that symmetry leaves distinct, and misses further points in and around the overlap by about 6 meV.", "If the real crystal has a gap, even HSE06 may leave it too narrow or closed, since the structure was relaxed without one, which can move the bonds that set it.", "The undoped crystal's own electrons and holes change the coefficient by 10 μV/K or more up to 10²¹ per cm³ at 300 K, up to 10²¹ at 600 K and up to 10²¹ at 900 K, and the second set's often at heavier doping and lower temperature too. Those values hang on the overlap, and on giving electrons and holes the same relaxation time.", "The undoped values hang on the overlap, and the coefficient above all on the assumption that electrons and holes have the same relaxation time. At 300, 600 and 900 K the two sets disagree even in its sign, so the bands alone don't settle it.", "The highest power factor is sought among the dopings of 10¹⁷ to 10²¹ per cm³ that give the coefficient the carriers' own sign, and leave the Fermi level within 0.5 eV of the overlap. At 300, 600 and 900 K it is still rising at one of those limits. At 300, 600 and 900 K its coefficient is under 100 μV/K in size, so the carriers' own conduction of heat would leave a poor thermoelectric."]}, "run_times": {"this_property": ["r²SCAN+SOC single point with band energies, 11 runs (6 atoms, 640 k-points): from 10 s (bands at 19 k-points) to 17 s (bands at 128 k-points) on 16 vCPUs (AMD EPYC), summing to 2.5 min.", "Gaussian-process model of a hybrid's correction to the bands, 5 runs: 2 s each on 4 vCPUs (AMD EPYC), summing to 10 s.", "HSE06+SOC single point with band energies, 4 runs (6 atoms, 75 k-points, light settings): from 3.0 min (bands at 16 k-points) to 5.4 min (bands at 20 k-points) on 16 vCPUs (AMD EPYC), summing to 16 min.", "BoltzTraP2, band interpolation and Boltzmann transport (6 atoms, 9 bands, 821 irreducible k-points): 45 s on 4 vCPUs (AMD EPYC).", "BoltzTraP2, band interpolation and search for valleys (6 atoms, 9 bands, 821 irreducible k-points): 38 s on 4 vCPUs (AMD EPYC).", "Together these used 5.1 vCPU-hours."]}}